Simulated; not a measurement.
{"formula": "YH2Br", "space_group": "P-3m1", "property": "refractive index and optical absorption", "method": {"name": "r²SCAN+rVV10 by independent particles, moved to HSE06's gap, without excitons, local fields, phonons or spin–orbit coupling", "program": "dft", "known_error": "In our tests on 54 crystals with direct gaps over 1.2 eV, it missed the refractive index measured below the gap by 3% on average, while Abbe numbers were about a quarter too high, and absorption near the edge was often only half the measured."}, "notes": ["Local fields would lower the index and the absorption most for light polarised perpendicular to its layers. In our tests on four layered semiconductors, that index less the one within the layers was 0.2 to 0.6 too high, so a large birefringence may be half the real one, and a small one many times too small or of the wrong sign.", "The onsets share the error of HSE06's gap. In our tests on 150 semiconductors to which it gave 1 to 4 eV, HSE06 missed the measured gap by 0.3 eV on average, and was up to about 1 eV too narrow in ionic ones.", "The remaining notes are on the crystal's structure and ground state.", "The gap in r²SCAN+rVV10 is typically 20 to 30% too narrow, by our tests."], "values": {"refractive_index_at_long_wavelengths": 2.24, "electronic_permittivity": 5.01, "refractive_index_at_589_nm": 2.39, "refractive_index_at_589_nm_by_polarisation": {"across c": 2.47, "along c": 2.22}, "birefringence_at_long_wavelengths": 0.146, "birefringence_at_589_nm": 0.243, "abbe_number": null, "onset_of_direct_absorption_at_1_per_μm_eV": 2.69, "onset_above_band_gap_eV": 0.32, "onset_of_direct_absorption_at_10_per_μm_eV": 2.74, "direct_absorption_at_589_nm_per_μm": 0, "efficiency_of_an_ideal_solar_cell_0.5_μm_thick_by_direct_absorption_percent": 7.7}, "structure": {"cell": {"a": 3.742, "c": 10.302}, "sites": [["Y", "2d", "1/3", "2/3", 0.1553], ["H", "2c", 0, 0, 0.1365], ["H", "2d", "1/3", "2/3", 0.9401], ["Br", "2d", "1/3", "2/3", 0.6565]], "relaxed_in": "r²SCAN+rVV10", "starting_structure": "a calculated one from the Alexandria database"}, "ground_state": {"method": "r²SCAN+rVV10", "program": "dft", "energy_above_hull_meV_per_atom": 0, "magnetic_order": "none"}, "notes_on_the_results": {"notes": ["Every transition is moved up by 0.47 eV, which makes the least direct gap 2.69 eV, as in HSE06. The band gap in HSE06 is 2.37 eV, and without phonons nothing is absorbed between the two.", "The transition across r²SCAN+rVV10's least direct gap, at Γ, is allowed: its Kane energy 2|p|²/m is 10.32 eV, as a mean over polarisations (15 across c and 0.00 along c). That is summed over the 2 transitions within about 0.03 eV of the lowest.", "Some polarisation reaches 1 per μm at 2.69 eV, and at 2.89 eV all of them do, a spread of 0.20 eV. By axis, it is first reached at 2.69 eV across c and 2.89 eV along c.", "Up to 10 eV, the mean ε₂, smoothed by 0.1 eV, has peaks of 1.9 at 2.9 eV, 5.8 at 5.8 eV and 7.5 at 7.1 eV.", "The mean index rises by 0.2124 from 656 to 486 nm, for an Abbe number of 6.5, which doesn't count, since the crystal absorbs at or near those wavelengths.", "Sunlight (AM1.5G) offers 7.9 mA/cm² above the band gap of 2.37 eV, of which a film 500 nm thick on a mirror, with no reflection at its front, absorbs 4.1 by direct transitions. With only the radiative loss of a perfect absorber with that gap, a film's efficiency would be 7.7%. With so indirect a gap a real film also absorbs with a phonon's help, as silicon does, and could be far more efficient."]}, "run_times": {"this_property": ["HSE06 single point with band energies (8 atoms, 72 k-points, bands at 1 k-point): 7 s on 16 vCPUs (AMD EPYC).", "r²SCAN+rVV10 single point with independent-particle optics (8 atoms, 144 k-points, 57 bands, k·p interpolation between the k-points): 23 s on 4 vCPUs (AMD EPYC).", "r²SCAN+rVV10 single point with independent-particle optics (8 atoms, 144 k-points, 1 k-point for the optics, 23 empty bands): 8 s on 4 vCPUs (AMD EPYC).", "Together these used 3.9 vCPU-minutes."]}}